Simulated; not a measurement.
{"formula": "NaCeTeSe", "space_group": "R3m", "property": "refractive index and optical absorption", "method": {"name": "r²SCAN+rVV10 by independent particles, moved to HSE06's gap, without excitons, local fields, phonons or spin–orbit coupling", "program": "dft", "known_error": "We have no test on magnets, and in our tests on 54 other crystals with direct gaps over 1.2 eV, it missed the refractive index measured below the gap by 3% on average."}, "notes": ["Spin–orbit coupling, which is left out, splits a partly filled f shell, and may change the gap and this spectrum markedly.", "The onsets share the error of HSE06's gap. We have no test on such magnets, and in our tests on 44 magnetic insulators of 3d metals HSE06 missed the measured gap by 0.7 eV on average.", "The remaining notes are on the crystal's structure and ground state.", "r²SCAN leaves the 4f electron of trivalent Ce at the Fermi level, which can make an insulator a metal. A partly filled 4f shell has several states in r²SCAN, and a calculation can end in one that is up to 0.1 eV per atom above the lowest.", "r²SCAN+rVV10 can choose the wrong magnetic order, or give one to a crystal that really has none."], "caution": "Some of these results are doubtful; see the notes after them.", "values": {"refractive_index_at_long_wavelengths": 2.33, "electronic_permittivity": 5.43, "refractive_index_at_589_nm": 2.47, "refractive_index_at_589_nm_by_polarisation": {"across c": 2.52, "along c": 2.36}, "birefringence_at_long_wavelengths": 0.119, "birefringence_at_589_nm": 0.157, "abbe_number": null, "onset_of_direct_absorption_at_1_per_μm_eV": 2.44, "onset_above_band_gap_eV": 0.16, "onset_of_direct_absorption_at_10_per_μm_eV": 3.83, "direct_absorption_at_589_nm_per_μm": 0, "efficiency_of_an_ideal_solar_cell_0.5_μm_thick_by_direct_absorption_percent": 8.5}, "structure": {"cell": {"a": 4.432, "c": 21.392}, "sites": [["Na", "3a", 0, 0, 0], ["Ce", "3a", 0, 0, 0.4889], ["Te", "3a", 0, 0, 0.2441], ["Se", "3a", 0, 0, 0.7498]], "relaxed_in": "r²SCAN+rVV10", "starting_structure": "a calculated one from the Alexandria database"}, "ground_state": {"method": "r²SCAN+rVV10", "program": "dft", "energy_above_hull_meV_per_atom": 11, "magnetic_order": "antiferromagnetic", "kind_of_order_is_decided_in_this_method": false}, "notes_on_the_results": {"notes": ["Every transition is moved up by 1.43 eV, which makes the least direct gap 2.40 eV, as in HSE06. The band gap in HSE06 is 2.28 eV, and without phonons nothing is absorbed between the two.", "The transition across r²SCAN+rVV10's least direct gap is forbidden or nearly so: its Kane energy 2|p|²/m is under 0.01 eV. No transition at that point up to 3.0 eV higher has a mean Kane energy of 1 eV.", "Some polarisation reaches 1 per μm at 2.41 eV, and at 3.04 eV all of them do, a spread of 0.62 eV. By axis, it is first reached at 2.42 eV across c and 3.02 eV along c. In between, the strongest absorption falls back to 0.92 per μm, at 2.73 eV.", "Up to 9 eV, the mean ε₂, smoothed by 0.1 eV, has peaks of 0.24 at 3.1 eV, 9.1 at 4.5 eV and 9.4 at 7.4 eV.", "The mean index rises by 0.0981 from 656 to 486 nm, for an Abbe number of 15.0, which doesn't count, since the crystal absorbs at or near those wavelengths.", "Sunlight (AM1.5G) offers 9.3 mA/cm² above the band gap of 2.28 eV, of which a film 500 nm thick on a mirror, with no reflection at its front, absorbs 4.7 by direct transitions. With only the radiative loss of a perfect absorber with that gap, a film's efficiency would be 8.5%. That is as uncertain as the absorption near the edge.", "The shift exceeds the gap that it corrects, so the strength of the absorption near the edge is uncertain. Where that absorption is strong, the index is uncertain too, even at long wavelengths. In a magnet one shift for all transitions is crude, and those within an ion's own shell, which colour many such crystals, are missing. If p, d or f levels of Te form a band edge, spin–orbit coupling mixes them, which can brighten a weak or forbidden transition, though not one that parity forbids, and can shrink the spread between polarisations. r²SCAN+rVV10 misplaces the f levels of Ce, so the transitions from or to them are unreliable.", "The order of its spins splits polarisations that the given structure makes alike, so the spread of the onsets is unsure, and the birefringence may owe something to that order.", "The remaining notes are on the crystal's structure and ground state.", "The magnetic order is undecided, since the lowest states are too close to rank with confidence.", "The gap depends on the order: in r²SCAN+rVV10 and on the same k-points, another state, with a net moment of 1.0 μB per formula unit, has a gap that is 0.06 eV narrower.", "Beside the open 4f shell of trivalent Ce, the gap in r²SCAN+rVV10 usually opens at the 4f levels, and one of this size was typically a third of HSE06's in our tests."]}, "run_times": {"this_property": ["HSE06 single point with band energies (8 atoms, 36 k-points, bands at 4 k-points, spin-polarised): 8.3 min on 16 vCPUs (Intel Xeon).", "r²SCAN+rVV10 single point with independent-particle optics, 2 runs (8 atoms, 196 k-points, spin-polarised): 37 s (1 k-point for the optics, 38 empty bands) and 6.3 min (67 empty bands, k·p interpolation between the k-points) on 16 vCPUs (AMD EPYC).", "Together these used 4.1 vCPU-hours."]}}